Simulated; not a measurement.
{"material": "amorphous Sc₀.₇Si₀.₃O₁.₄₁N₀.₁₆ on GaN", "family": "amorphous insulators on GaN and silicon carbide", "design": {"channel": "GaN", "host": "Sc", "guest": "Si", "share": 0.3, "nitrogen": 0.1}, "what": "one periodic stack of amorphous Sc₀.₇Si₀.₃O₁.₄₁N₀.₁₆ and GaN(0001), with two interfaces", "formula": "Ga120Sc32H18N128O73Si14", "method": "Quenched from the melt with the learned potential PET-MAD, and partly relaxed in r²SCAN with the channel's inner planes held. The barriers use this stack's line-up, HSE06 edges for the channel, and dielectric-dependent PBE0 edges for the vibrating glass. The channel is two mirrored halves, whose backs are capped with hydrogen and face each other across a gap.", "check_against_measurements": {"summary": "Barriers for holes were compared with 18 photoemission values from three groups, mostly of simple oxides on GaN. A change of insulator within one group's values was 0.63 eV off, against 1.03 eV for predicting no change, but among the metal oxides alone it was hardly better than predicting no change. Barriers for electrons failed the same check (1.6 eV off, no better than no change), and oxynitrides, the interface's own dipole and the other properties are unchecked.", "properties": {"barrier for holes": {"bar": "missed, with an error in a change of 0.63 eV, where 0.5 was allowed and predicting no change gives 1.03", "least_change_taken_as_resolved": "0.65 eV"}}, "failed": {"barrier for electrons": "an error in a change of 1.63 eV, against a bar of 0.50 and 1.60 for predicting no change"}}, "known_limit": "Against 12 measured cases on GaN and SiC, ten of this method's conduction edges were within about 0.8 eV, as often high as low. MgO's was about 3 eV too low, and that of an oxide of Al and Ti 1.5 eV too high. So a change in the barrier for electrons between insulators was no better than predicting none.", "caveats": ["By our own rule, a cell is partly crystallised if its cations' strongest Bragg peak is over half a perfect crystal's. Glassy ones have 0.15 to 0.4 of it, and some lie between.", "The hybrid's gaps of these glasses can miss those of real films by about 2 eV either way. Silica's is 9.9 eV against a measured 8.9 (Afanas'ev and Stesmans, 2000), and MgO's barriers on GaN are 2.3 eV for holes and 0.1 for electrons, against a measured 1.2 and 2.8 (Supardan and colleagues, 2019)."], "quench_ps": 13.8, "partly_crystallised": false, "strongest_bragg_peak_of_the_cations": 0.199, "barriers_ev": {"electrons": 2.223, "holes": 0.517}, "r2scan_gap_at_one_k_point_ev": 1.855, "largest_force_left_ev_angstrom": 0.099, "structure_from_learned_potential": {"lattice_angstrom": [[9.567, 5.524, 0.0], [-9.567, 5.524, 0.0], [0.0, 0.0, 46.864]], "sites_fractional": [["Ga", 0.0004, 0.4944, 0.5991], ["Ga", 0.1669, 0.8269, 0.598], ["Ga", 0.9985, 0.9908, 0.5976], ["Ga", 0.1648, 0.3245, 0.5969], ["Ga", 0.3342, 0.6615, 0.5967], ["Ga", 0.3308, 0.1588, 0.5964], ["Ga", 0.4931, 0.487, 0.5987], ["Ga", 0.6632, 0.8277, 0.5976], ["Ga", 0.4974, 0.9961, 0.5984], ["Ga", 0.6682, 0.3313, 0.6011], ["Ga", 0.8389, 0.6629, 0.6012], ["Ga", 0.8251, 0.1554, 0.5983], ["N", 0.1658, 0.6591, 0.5845], ["N", 0.3325, 0.995, 0.584], ["N", 0.1639, 0.1586, 0.5838], ["N", 0.3314, 0.4915, 0.5841], ["N", 0.4991, 0.8296, 0.5837], ["N", 0.5004, 0.3272, 0.5853], ["N", 0.6653, 0.6577, 0.5883], ["N", 0.8313, 0.9928, 0.5848], ["N", 0.6656, 0.1658, 0.5851], ["N", 0.835, 0.4976, 0.5857], ["N", 0.9977, 0.8244, 0.5839], ["N", 0.9959, 0.3237, 0.5861], ["Ga", 0.1662, 0.6658, 0.5431], ["Ga", 0.3333, 0.9991, 0.5428], ["Ga", 0.1662, 0.1653, 0.5426], ["Ga", 0.3333, 0.4991, 0.5427], ["Ga", 0.4999, 0.8335, 0.5427], ["Ga", 0.5009, 0.3327, 0.5434], ["Ga", 0.6673, 0.6654, 0.5441], ["Ga", 0.8334, 0.9995, 0.5431], ["Ga", 0.6664, 0.1672, 0.5436], ["Ga", 0.8336, 0.5001, 0.544], ["Ga", 0.9995, 0.8316, 0.543], ["Ga", 0.9991, 0.3322, 0.5435], ["N", 0.0, 0.5, 0.5296], ["N", 0.1667, 0.8333, 0.5296], ["N", 0.0, 0.0, 0.5296], ["N", 0.1667, 0.3333, 0.5296], ["N", 0.3333, 0.6667, 0.5296], ["N", 0.3333, 0.1667, 0.5296], ["N", 0.5, 0.5, 0.5296], ["N", 0.6667, 0.8333, 0.5296], ["N", 0.5, 0.0, 0.5296], ["N", 0.6667, 0.3333, 0.5296], ["N", 0.8333, 0.6667, 0.5296], ["N", 0.8333, 0.1667, 0.5296], ["Ga", 0.0, 0.5, 0.4879], ["Ga", 0.1667, 0.8333, 0.4879], ["Ga", 0.0, 0.0, 0.4879], ["Ga", 0.1667, 0.3333, 0.4879], ["Ga", 0.3333, 0.6667, 0.4879], ["Ga", 0.3333, 0.1667, 0.4879], ["Ga", 0.5, 0.5, 0.4879], ["Ga", 0.6667, 0.8333, 0.4879], ["Ga", 0.5, 0.0, 0.4879], ["Ga", 0.6667, 0.3333, 0.4879], ["Ga", 0.8333, 0.6667, 0.4879], ["Ga", 0.8333, 0.1667, 0.4879], ["N", 0.1667, 0.6667, 0.4742], ["N", 0.3333, 1.0, 0.4742], ["N", 0.1667, 0.1667, 0.4742], ["N", 0.3333, 0.5, 0.4742], ["N", 0.5, 0.8333, 0.4742], ["N", 0.5, 0.3333, 0.4742], ["N", 0.6667, 0.6667, 0.4742], ["N", 0.8333, 1.0, 0.4742], ["N", 0.6667, 0.1667, 0.4742], ["N", 0.8333, 0.5, 0.4742], ["N", 0.0, 0.8333, 0.4742], ["N", 1.0, 0.3333, 0.4742], ["Ga", 0.1667, 0.6667, 0.4324], ["Ga", 0.3333, 1.0, 0.4324], ["Ga", 0.1667, 0.1667, 0.4324], ["Ga", 0.3333, 0.5, 0.4324], ["Ga", 0.5, 0.8333, 0.4324], ["Ga", 0.5, 0.3333, 0.4324], ["Ga", 0.6667, 0.6667, 0.4324], ["Ga", 0.8333, 1.0, 0.4324], ["Ga", 0.6667, 0.1667, 0.4324], ["Ga", 0.8333, 0.5, 0.4324], ["Ga", 0.0, 0.8333, 0.4324], ["Ga", 1.0, 0.3333, 0.4324], ["N", 0.0, 0.5, 0.4188], ["N", 0.1667, 0.8333, 0.4188], ["N", 0.0, 0.0, 0.4188], ["N", 0.1667, 0.3333, 0.4188], ["N", 0.3333, 0.6667, 0.4188], ["N", 0.3333, 0.1667, 0.4188], ["N", 0.5, 0.5, 0.4188], ["N", 0.6667, 0.8333, 0.4188], ["N", 0.5, 0.0, 0.4188], ["N", 0.6667, 0.3333, 0.4188], ["N", 0.8333, 0.6667, 0.4188], ["N", 0.8333, 0.1667, 0.4188], ["Ga", 0.0, 0.5, 0.377], ["Ga", 0.1667, 0.8333, 0.377], ["Ga", 0.0, 0.0, 0.377], ["Ga", 0.1667, 0.3333, 0.377], ["Ga", 0.3333, 0.6667, 0.377], ["Ga", 0.3333, 0.1667, 0.377], ["Ga", 0.5, 0.5, 0.377], ["Ga", 0.6667, 0.8333, 0.377], ["Ga", 0.5, 0.0, 0.377], ["Ga", 0.6667, 0.3333, 0.377], ["Ga", 0.8333, 0.6667, 0.377], ["Ga", 0.8333, 0.1667, 0.377], ["N", 0.1667, 0.6667, 0.3634], ["N", 0.3333, 1.0, 0.3634], ["N", 0.1667, 0.1667, 0.3634], ["N", 0.3333, 0.5, 0.3634], ["N", 0.5, 0.8333, 0.3634], ["N", 0.5, 0.3333, 0.3634], ["N", 0.6667, 0.6667, 0.3634], ["N", 0.8333, 1.0, 0.3634], ["N", 0.6667, 0.1667, 0.3634], ["N", 0.8333, 0.5, 0.3634], ["N", 0.0, 0.8333, 0.3634], ["N", 1.0, 0.3333, 0.3634], ["H", 0.3333, 1.0, 0.3416], ["H", 0.1667, 0.1667, 0.3416], ["H", 0.3333, 0.5, 0.3416], ["H", 0.5, 0.8333, 0.3416], ["H", 0.6667, 0.6667, 0.3416], ["H", 0.6667, 0.1667, 0.3416], ["H", 0.8333, 0.5, 0.3416], ["H", 0.0, 0.8333, 0.3416], ["H", 1.0, 0.3333, 0.3416], ["Ga", 0.0031, 0.5035, 0.0012], ["Ga", 0.1667, 0.8342, 0.0005], ["Ga", 0.0018, 0.9977, 0.9976], ["Ga", 0.1663, 0.332, 0.0021], ["Ga", 0.3308, 0.6676, 0.0014], ["Ga", 0.3334, 0.1696, 0.9996], ["Ga", 0.4968, 0.4984, 0.9995], ["Ga", 0.667, 0.837, 0.9966], ["Ga", 0.5001, 0.0002, 0.002], ["Ga", 0.6611, 0.3331, 0.0032], ["Ga", 0.8296, 0.6663, 0.9968], ["Ga", 0.8384, 0.1697, 0.0022], ["N", 0.1661, 0.6692, 0.0149], ["N", 0.3356, 0.0041, 0.0142], ["N", 0.1645, 0.1642, 0.0138], ["N", 0.3321, 0.5016, 0.0136], ["N", 0.5026, 0.8339, 0.0135], ["N", 0.4948, 0.3333, 0.0153], ["N", 0.6647, 0.669, 0.0118], ["N", 0.8351, 0.9999, 0.0122], ["N", 0.6683, 0.1661, 0.0138], ["N", 0.833, 0.502, 0.0126], ["N", 0.9964, 0.8283, 0.0131], ["N", 0.0012, 0.3357, 0.0153], ["Ga", 0.1667, 0.6675, 0.056], ["Ga", 0.3333, 0.0009, 0.0556], ["Ga", 0.1661, 0.1654, 0.0553], ["Ga", 0.3337, 0.5004, 0.0555], ["Ga", 0.5014, 0.8332, 0.0553], ["Ga", 0.4981, 0.333, 0.0561], ["Ga", 0.6669, 0.6674, 0.0542], ["Ga", 0.8338, 0.9989, 0.0547], ["Ga", 0.6669, 0.1663, 0.056], ["Ga", 0.8341, 0.5019, 0.0551], ["Ga", 0.9991, 0.8323, 0.0547], ["Ga", 0.0005, 0.3339, 0.0563], ["N", 0.0, 0.5, 0.0691], ["N", 0.1667, 0.8333, 0.0691], ["N", 0.0, 0.0, 0.0691], ["N", 0.1667, 0.3333, 0.0691], ["N", 0.3333, 0.6667, 0.0691], ["N", 0.3333, 0.1667, 0.0691], ["N", 0.5, 0.5, 0.0691], ["N", 0.6667, 0.8333, 0.0691], ["N", 0.5, 0.0, 0.0691], ["N", 0.6667, 0.3333, 0.0691], ["N", 0.8333, 0.6667, 0.0691], ["N", 0.8333, 0.1667, 0.0691], ["Ga", 0.0, 0.5, 0.1108], ["Ga", 0.1667, 0.8333, 0.1108], ["Ga", 0.0, 0.0, 0.1108], ["Ga", 0.1667, 0.3333, 0.1108], ["Ga", 0.3333, 0.6667, 0.1108], ["Ga", 0.3333, 0.1667, 0.1108], ["Ga", 0.5, 0.5, 0.1108], ["Ga", 0.6667, 0.8333, 0.1108], ["Ga", 0.5, 0.0, 0.1108], ["Ga", 0.6667, 0.3333, 0.1108], ["Ga", 0.8333, 0.6667, 0.1108], ["Ga", 0.8333, 0.1667, 0.1108], ["N", 0.1667, 0.6667, 0.1245], ["N", 0.3333, 1.0, 0.1245], ["N", 0.1667, 0.1667, 0.1245], ["N", 0.3333, 0.5, 0.1245], ["N", 0.5, 0.8333, 0.1245], ["N", 0.5, 0.3333, 0.1245], ["N", 0.6667, 0.6667, 0.1245], ["N", 0.8333, 1.0, 0.1245], ["N", 0.6667, 0.1667, 0.1245], ["N", 0.8333, 0.5, 0.1245], ["N", 0.0, 0.8333, 0.1245], ["N", 1.0, 0.3333, 0.1245], ["Ga", 0.1667, 0.6667, 0.1663], ["Ga", 0.3333, 1.0, 0.1663], ["Ga", 0.1667, 0.1667, 0.1663], ["Ga", 0.3333, 0.5, 0.1663], ["Ga", 0.5, 0.8333, 0.1663], ["Ga", 0.5, 0.3333, 0.1663], ["Ga", 0.6667, 0.6667, 0.1663], ["Ga", 0.8333, 1.0, 0.1663], ["Ga", 0.6667, 0.1667, 0.1663], ["Ga", 0.8333, 0.5, 0.1663], ["Ga", 0.0, 0.8333, 0.1663], ["Ga", 1.0, 0.3333, 0.1663], ["N", 0.0, 0.5, 0.1799], ["N", 0.1667, 0.8333, 0.1799], ["N", 0.0, 0.0, 0.1799], ["N", 0.1667, 0.3333, 0.1799], ["N", 0.3333, 0.6667, 0.1799], ["N", 0.3333, 0.1667, 0.1799], ["N", 0.5, 0.5, 0.1799], ["N", 0.6667, 0.8333, 0.1799], ["N", 0.5, 0.0, 0.1799], ["N", 0.6667, 0.3333, 0.1799], ["N", 0.8333, 0.6667, 0.1799], ["N", 0.8333, 0.1667, 0.1799], ["Ga", 0.0, 0.5, 0.2217], ["Ga", 0.1667, 0.8333, 0.2217], ["Ga", 0.0, 0.0, 0.2217], ["Ga", 0.1667, 0.3333, 0.2217], ["Ga", 0.3333, 0.6667, 0.2217], ["Ga", 0.3333, 0.1667, 0.2217], ["Ga", 0.5, 0.5, 0.2217], ["Ga", 0.6667, 0.8333, 0.2217], ["Ga", 0.5, 0.0, 0.2217], ["Ga", 0.6667, 0.3333, 0.2217], ["Ga", 0.8333, 0.6667, 0.2217], ["Ga", 0.8333, 0.1667, 0.2217], ["N", 0.1667, 0.6667, 0.2353], ["N", 0.3333, 1.0, 0.2353], ["N", 0.1667, 0.1667, 0.2353], ["N", 0.3333, 0.5, 0.2353], ["N", 0.5, 0.8333, 0.2353], ["N", 0.5, 0.3333, 0.2353], ["N", 0.6667, 0.6667, 0.2353], ["N", 0.8333, 1.0, 0.2353], ["N", 0.6667, 0.1667, 0.2353], ["N", 0.8333, 0.5, 0.2353], ["N", 0.0, 0.8333, 0.2353], ["N", 1.0, 0.3333, 0.2353], ["H", 0.3333, 1.0, 0.2571], ["H", 0.1667, 0.1667, 0.2571], ["H", 0.3333, 0.5, 0.2571], ["H", 0.5, 0.8333, 0.2571], ["H", 0.6667, 0.6667, 0.2571], ["H", 0.6667, 0.1667, 0.2571], ["H", 0.8333, 0.5, 0.2571], ["H", 0.0, 0.8333, 0.2571], ["H", 1.0, 0.3333, 0.2571], ["O", 0.4451, 0.4516, 0.6399], ["O", 0.9624, 0.0279, 0.7796], ["O", 0.8508, 0.1469, 0.7465], ["O", 0.1294, 0.3838, 0.8367], ["O", 0.9189, 0.2358, 0.8691], ["Sc", 0.9914, 0.2853, 0.6626], ["O", 0.8678, 0.3287, 0.6888], ["O", 0.0957, 0.9685, 0.7359], ["O", 0.3277, 0.7023, 0.9628], ["O", 0.3104, 0.4958, 0.9102], ["O", 0.6936, 0.3733, 0.639], ["Sc", 0.211, 0.6106, 0.8409], ["N", 0.1687, 0.8339, 0.6378], ["O", 0.14, 0.4465, 0.6834], ["Sc", 0.7239, 0.2649, 0.7496], ["O", 0.318, 0.8743, 0.7373], ["Si", 0.6424, 0.9818, 0.649], ["Sc", 0.5591, 0.4435, 0.7785], ["Sc", 0.6773, 0.1912, 0.9429], ["O", 0.388, 0.6036, 0.8472], ["Sc", 0.8512, 0.48, 0.6629], ["O", 0.2056, 0.5424, 0.7565], ["O", 0.4869, 0.1164, 0.8235], ["O", 0.4781, 0.4612, 0.9614], ["O", 0.5745, 0.5786, 0.7027], ["O", 0.6423, 0.7844, 0.8968], ["O", 0.0616, 0.5409, 0.8029], ["O", 0.3888, 0.7704, 0.786], ["Sc", 0.4944, 0.6433, 0.6604], ["Si", 0.0264, 0.8424, 0.6498], ["O", 0.2223, 0.7888, 0.8263], ["O", 0.9954, 0.9587, 0.6356], ["Si", 0.6527, 0.2416, 0.8179], ["Sc", 0.2027, 0.5904, 0.919], ["O", 0.4087, 0.5323, 0.7849], ["Si", 0.0594, 0.4525, 0.7759], ["Sc", 0.6473, 0.4589, 0.9378], ["O", 0.7518, 0.1724, 0.8155], ["O", 0.5802, 0.055, 0.7301], ["Sc", 0.3544, 0.1985, 0.8409], ["O", 0.8839, 0.6836, 0.6426], ["O", 0.9613, 0.1196, 0.6894], ["O", 0.3001, 0.2777, 0.6841], ["Sc", 0.8393, 0.8355, 0.9371], ["Si", 0.0133, 0.3428, 0.9509], ["O", 0.7954, 0.6519, 0.9563], ["O", 0.1671, 0.2936, 0.6369], ["O", 0.1948, 0.9917, 0.9137], ["O", 0.0044, 0.7161, 0.7534], ["Si", 0.6525, 0.4697, 0.8443], ["Sc", 0.9027, 0.8216, 0.7611], ["Sc", 0.342, 0.9955, 0.6592], ["Sc", 0.4764, 0.5422, 0.8797], ["Sc", 0.9315, 0.1935, 0.8292], ["O", 0.671, 0.3245, 0.7869], ["Sc", 0.0626, 0.7289, 0.7958], ["O", 0.2974, 0.1528, 0.9595], ["O", 0.9406, 0.9104, 0.896], ["O", 0.936, 0.4179, 0.7532], ["Sc", 0.1235, 0.8114, 0.7177], ["O", 0.921, 0.7829, 0.8032], ["N", 0.7056, 0.3509, 0.8477], ["Sc", 0.2067, 0.6462, 0.6641], ["O", 0.6205, 0.3065, 0.9652], ["O", 0.4989, 0.4084, 0.9093], ["O", 0.6626, 0.0825, 0.9071], ["Sc", 0.1214, 0.0998, 0.7038], ["O", 0.8592, 0.2135, 0.9617], ["N", 0.5071, 0.9995, 0.6384], ["O", 0.0046, 0.4776, 0.6388], ["O", 0.1613, 0.034, 0.8592], ["Sc", 0.4465, 0.8348, 0.7098], ["Sc", 0.7702, 0.2678, 0.8825], ["Sc", 0.1317, 0.3497, 0.8804], ["N", 0.6921, 0.6107, 0.863], ["O", 0.4988, 0.9858, 0.9601], ["Sc", 0.3222, 0.4213, 0.8225], ["O", 0.2983, 0.8392, 0.6858], ["Si", 0.6234, 0.6818, 0.7304], ["O", 0.755, 0.8426, 0.7257], ["O", 0.0329, 0.4915, 0.9625], ["O", 0.0337, 0.2963, 0.7851], ["Sc", 0.325, 0.341, 0.9332], ["O", 0.1445, 0.3246, 0.9622], ["N", 0.0142, 0.9666, 0.9583], ["O", 0.1225, 0.2107, 0.7409], ["O", 0.3285, 0.171, 0.6369], ["O", 0.0324, 0.6221, 0.6936], ["N", 0.2318, 0.1957, 0.8087], ["Si", 0.3438, 0.8494, 0.9503], ["O", 0.4117, 0.328, 0.7502], ["Si", 0.3087, 0.2989, 0.6499], ["O", 0.1447, 0.5688, 0.88], ["Sc", 0.485, 0.3455, 0.7122], ["O", 0.6844, 0.6342, 0.7572], ["Sc", 0.3647, 0.9347, 0.8001], ["O", 0.7971, 0.1166, 0.6387], ["O", 0.3851, 0.6663, 0.6881], ["Sc", 0.0265, 0.4621, 0.7132], ["Si", 0.427, 0.0445, 0.7348], ["O", 0.6383, 0.834, 0.6376], ["O", 0.0699, 0.9018, 0.6829], ["O", 0.1419, 0.1893, 0.9028], ["O", 0.4871, 0.7032, 0.7409], ["Sc", 0.5809, 0.8867, 0.9206], ["Sc", 0.0557, 0.9917, 0.8187], ["O", 0.6285, 0.9481, 0.6834], ["Si", 0.3748, 0.6397, 0.7687], ["O", 0.6866, 0.8631, 0.9562], ["Sc", 0.7848, 0.8241, 0.8659], ["O", 0.0303, 0.3705, 0.9174], ["O", 0.3409, 0.6421, 0.6352], ["Si", 0.1076, 0.0354, 0.8917], ["O", 0.3828, 0.1126, 0.7082], ["O", 0.8951, 0.9959, 0.8391], ["O", 0.3305, 0.3477, 0.8628], ["O", 0.6583, 0.3568, 0.7248], ["N", 0.5193, 0.409, 0.8211], ["O", 0.4232, 0.1024, 0.7659], ["Sc", 0.7868, 0.0305, 0.7113], ["O", 0.741, 0.3541, 0.9168], ["Sc", 0.2477, 0.1356, 0.7682], ["Si", 0.9918, 0.1666, 0.762], ["Si", 0.1741, 0.9941, 0.9482], ["O", 0.1881, 0.9433, 0.7912], ["O", 0.3654, 0.8176, 0.9171], ["N", 0.2074, 0.8666, 0.9606]]}, "structure_after_r2scan": {"lattice_angstrom": [[9.567, 5.524, 0.0], [-9.567, 5.524, 0.0], [0.0, 0.0, 46.864]], "sites_fractional": [["Ga", 0.0038, 0.4976, 0.5987], ["Ga", 0.1669, 0.8296, 0.5976], ["Ga", 0.9989, 0.9952, 0.5974], ["Ga", 0.1658, 0.3275, 0.5991], ["Ga", 0.3327, 0.6644, 0.5975], ["Ga", 0.3314, 0.162, 0.5969], ["Ga", 0.4943, 0.4886, 0.5993], ["Ga", 0.6634, 0.8288, 0.5962], ["Ga", 0.4995, 0.9984, 0.5993], ["Ga", 0.6679, 0.3361, 0.5997], ["Ga", 0.8398, 0.6681, 0.6004], ["Ga", 0.8258, 0.1569, 0.5993], ["N", 0.1668, 0.6625, 0.5842], ["N", 0.3347, 0.9985, 0.5844], ["N", 0.1652, 0.1633, 0.5843], ["N", 0.3318, 0.4945, 0.585], ["N", 0.4979, 0.831, 0.5836], ["N", 0.4988, 0.3295, 0.5846], ["N", 0.6651, 0.6586, 0.5874], ["N", 0.8316, 0.9957, 0.5845], ["N", 0.6672, 0.1684, 0.5854], ["N", 0.8389, 0.5023, 0.5854], ["N", 0.999, 0.8295, 0.5835], ["N", 0.9971, 0.325, 0.5867], ["Ga", 0.1665, 0.6662, 0.5431], ["Ga", 0.3339, 0.9998, 0.5431], ["Ga", 0.1665, 0.1664, 0.543], ["Ga", 0.3331, 0.4992, 0.5434], ["Ga", 0.4991, 0.8335, 0.5428], ["Ga", 0.5003, 0.3331, 0.5432], ["Ga", 0.6669, 0.6649, 0.544], ["Ga", 0.8336, 0.0002, 0.543], ["Ga", 0.6666, 0.1672, 0.5438], ["Ga", 0.8344, 0.5009, 0.5439], ["Ga", 0.9997, 0.8324, 0.5429], ["Ga", 0.9995, 0.332, 0.544], ["N", 0.0, 0.5, 0.5296], ["N", 0.1667, 0.8333, 0.5296], ["N", 0.0, 0.0, 0.5296], ["N", 0.1667, 0.3333, 0.5296], ["N", 0.3333, 0.6667, 0.5296], ["N", 0.3333, 0.1667, 0.5296], ["N", 0.5, 0.5, 0.5296], ["N", 0.6667, 0.8333, 0.5296], ["N", 0.5, 0.0, 0.5296], ["N", 0.6667, 0.3333, 0.5296], ["N", 0.8333, 0.6667, 0.5296], ["N", 0.8333, 0.1667, 0.5296], ["Ga", 0.0, 0.5, 0.4879], ["Ga", 0.1667, 0.8333, 0.4879], ["Ga", 0.0, 0.0, 0.4879], ["Ga", 0.1667, 0.3333, 0.4879], ["Ga", 0.3333, 0.6667, 0.4879], ["Ga", 0.3333, 0.1667, 0.4879], ["Ga", 0.5, 0.5, 0.4879], ["Ga", 0.6667, 0.8333, 0.4879], ["Ga", 0.5, 0.0, 0.4879], ["Ga", 0.6667, 0.3333, 0.4879], ["Ga", 0.8333, 0.6667, 0.4879], ["Ga", 0.8333, 0.1667, 0.4879], ["N", 0.1667, 0.6667, 0.4742], ["N", 0.3333, 1.0, 0.4742], ["N", 0.1667, 0.1667, 0.4742], ["N", 0.3333, 0.5, 0.4742], ["N", 0.5, 0.8333, 0.4742], ["N", 0.5, 0.3333, 0.4742], ["N", 0.6667, 0.6667, 0.4742], ["N", 0.8333, 1.0, 0.4742], ["N", 0.6667, 0.1667, 0.4742], ["N", 0.8333, 0.5, 0.4742], ["N", 0.0, 0.8333, 0.4742], ["N", 1.0, 0.3333, 0.4742], ["Ga", 0.1667, 0.6667, 0.4324], ["Ga", 0.3333, 1.0, 0.4324], ["Ga", 0.1667, 0.1667, 0.4324], ["Ga", 0.3333, 0.5, 0.4324], ["Ga", 0.5, 0.8333, 0.4324], ["Ga", 0.5, 0.3333, 0.4324], ["Ga", 0.6667, 0.6667, 0.4324], ["Ga", 0.8333, 1.0, 0.4324], ["Ga", 0.6667, 0.1667, 0.4324], ["Ga", 0.8333, 0.5, 0.4324], ["Ga", 0.0, 0.8333, 0.4324], ["Ga", 1.0, 0.3333, 0.4324], ["N", 0.0, 0.5, 0.4188], ["N", 0.1667, 0.8333, 0.4188], ["N", 0.0, 0.0, 0.4188], ["N", 0.1667, 0.3333, 0.4188], ["N", 0.3333, 0.6667, 0.4188], ["N", 0.3333, 0.1667, 0.4188], ["N", 0.5, 0.5, 0.4188], ["N", 0.6667, 0.8333, 0.4188], ["N", 0.5, 0.0, 0.4188], ["N", 0.6667, 0.3333, 0.4188], ["N", 0.8333, 0.6667, 0.4188], ["N", 0.8333, 0.1667, 0.4188], ["Ga", 0.0, 0.5, 0.377], ["Ga", 0.1667, 0.8333, 0.377], ["Ga", 0.0, 0.0, 0.377], ["Ga", 0.1667, 0.3333, 0.377], ["Ga", 0.3333, 0.6667, 0.377], ["Ga", 0.3333, 0.1667, 0.377], ["Ga", 0.5, 0.5, 0.377], ["Ga", 0.6667, 0.8333, 0.377], ["Ga", 0.5, 0.0, 0.377], ["Ga", 0.6667, 0.3333, 0.377], ["Ga", 0.8333, 0.6667, 0.377], ["Ga", 0.8333, 0.1667, 0.377], ["N", 0.1667, 0.6667, 0.3634], ["N", 0.3333, 1.0, 0.3634], ["N", 0.1667, 0.1667, 0.3634], ["N", 0.3333, 0.5, 0.3634], ["N", 0.5, 0.8333, 0.3634], ["N", 0.5, 0.3333, 0.3634], ["N", 0.6667, 0.6667, 0.3634], ["N", 0.8333, 1.0, 0.3634], ["N", 0.6667, 0.1667, 0.3634], ["N", 0.8333, 0.5, 0.3634], ["N", 0.0, 0.8333, 0.3634], ["N", 1.0, 0.3333, 0.3634], ["H", 0.3333, 1.0, 0.3416], ["H", 0.1667, 0.1667, 0.3416], ["H", 0.3333, 0.5, 0.3416], ["H", 0.5, 0.8333, 0.3416], ["H", 0.6667, 0.6667, 0.3416], ["H", 0.6667, 0.1667, 0.3416], ["H", 0.8333, 0.5, 0.3416], ["H", 0.0, 0.8333, 0.3416], ["H", 1.0, 0.3333, 0.3416], ["Ga", 0.0046, 0.5066, 0.001], ["Ga", 0.1675, 0.8368, 0.0003], ["Ga", 0.0029, 0.0006, 0.9973], ["Ga", 0.1661, 0.3341, 0.0016], ["Ga", 0.3319, 0.6707, 0.0014], ["Ga", 0.3348, 0.1729, 0.0001], ["Ga", 0.4973, 0.5018, 0.9992], ["Ga", 0.6687, 0.8402, 0.9971], ["Ga", 0.5004, 0.0027, 0.0022], ["Ga", 0.6605, 0.3376, 0.0034], ["Ga", 0.8304, 0.6705, 0.9966], ["Ga", 0.8386, 0.1725, 0.0025], ["N", 0.1671, 0.672, 0.0149], ["N", 0.3364, 0.0067, 0.0145], ["N", 0.1652, 0.1676, 0.0139], ["N", 0.3317, 0.5039, 0.0134], ["N", 0.5035, 0.8369, 0.0137], ["N", 0.4945, 0.3372, 0.0157], ["N", 0.6654, 0.6716, 0.0121], ["N", 0.8369, 0.0035, 0.0126], ["N", 0.6683, 0.1696, 0.0138], ["N", 0.8343, 0.5052, 0.0124], ["N", 0.9975, 0.8311, 0.0131], ["N", 0.0022, 0.3388, 0.0153], ["Ga", 0.1668, 0.6678, 0.0559], ["Ga", 0.3334, 0.0011, 0.0557], ["Ga", 0.1659, 0.1659, 0.0552], ["Ga", 0.3336, 0.5004, 0.0553], ["Ga", 0.5014, 0.8335, 0.0553], ["Ga", 0.4978, 0.3335, 0.0563], ["Ga", 0.6669, 0.6676, 0.0542], ["Ga", 0.8342, 0.9994, 0.0547], ["Ga", 0.6668, 0.1667, 0.0559], ["Ga", 0.8345, 0.5025, 0.0549], ["Ga", 0.9991, 0.8325, 0.0546], ["Ga", 0.0009, 0.3344, 0.0562], ["N", 0.0, 0.5, 0.0691], ["N", 0.1667, 0.8333, 0.0691], ["N", 0.0, 0.0, 0.0691], ["N", 0.1667, 0.3333, 0.0691], ["N", 0.3333, 0.6667, 0.0691], ["N", 0.3333, 0.1667, 0.0691], ["N", 0.5, 0.5, 0.0691], ["N", 0.6667, 0.8333, 0.0691], ["N", 0.5, 0.0, 0.0691], ["N", 0.6667, 0.3333, 0.0691], ["N", 0.8333, 0.6667, 0.0691], ["N", 0.8333, 0.1667, 0.0691], ["Ga", 0.0, 0.5, 0.1108], ["Ga", 0.1667, 0.8333, 0.1108], ["Ga", 0.0, 0.0, 0.1108], ["Ga", 0.1667, 0.3333, 0.1108], ["Ga", 0.3333, 0.6667, 0.1108], ["Ga", 0.3333, 0.1667, 0.1108], ["Ga", 0.5, 0.5, 0.1108], ["Ga", 0.6667, 0.8333, 0.1108], ["Ga", 0.5, 0.0, 0.1108], ["Ga", 0.6667, 0.3333, 0.1108], ["Ga", 0.8333, 0.6667, 0.1108], ["Ga", 0.8333, 0.1667, 0.1108], ["N", 0.1667, 0.6667, 0.1245], ["N", 0.3333, 1.0, 0.1245], ["N", 0.1667, 0.1667, 0.1245], ["N", 0.3333, 0.5, 0.1245], ["N", 0.5, 0.8333, 0.1245], ["N", 0.5, 0.3333, 0.1245], ["N", 0.6667, 0.6667, 0.1245], ["N", 0.8333, 1.0, 0.1245], ["N", 0.6667, 0.1667, 0.1245], ["N", 0.8333, 0.5, 0.1245], ["N", 0.0, 0.8333, 0.1245], ["N", 1.0, 0.3333, 0.1245], ["Ga", 0.1667, 0.6667, 0.1663], ["Ga", 0.3333, 1.0, 0.1663], ["Ga", 0.1667, 0.1667, 0.1663], ["Ga", 0.3333, 0.5, 0.1663], ["Ga", 0.5, 0.8333, 0.1663], ["Ga", 0.5, 0.3333, 0.1663], ["Ga", 0.6667, 0.6667, 0.1663], ["Ga", 0.8333, 1.0, 0.1663], ["Ga", 0.6667, 0.1667, 0.1663], ["Ga", 0.8333, 0.5, 0.1663], ["Ga", 0.0, 0.8333, 0.1663], ["Ga", 1.0, 0.3333, 0.1663], ["N", 0.0, 0.5, 0.1799], ["N", 0.1667, 0.8333, 0.1799], ["N", 0.0, 0.0, 0.1799], ["N", 0.1667, 0.3333, 0.1799], ["N", 0.3333, 0.6667, 0.1799], ["N", 0.3333, 0.1667, 0.1799], ["N", 0.5, 0.5, 0.1799], ["N", 0.6667, 0.8333, 0.1799], ["N", 0.5, 0.0, 0.1799], ["N", 0.6667, 0.3333, 0.1799], ["N", 0.8333, 0.6667, 0.1799], ["N", 0.8333, 0.1667, 0.1799], ["Ga", 0.0, 0.5, 0.2217], ["Ga", 0.1667, 0.8333, 0.2217], ["Ga", 0.0, 0.0, 0.2217], ["Ga", 0.1667, 0.3333, 0.2217], ["Ga", 0.3333, 0.6667, 0.2217], ["Ga", 0.3333, 0.1667, 0.2217], ["Ga", 0.5, 0.5, 0.2217], ["Ga", 0.6667, 0.8333, 0.2217], ["Ga", 0.5, 0.0, 0.2217], ["Ga", 0.6667, 0.3333, 0.2217], ["Ga", 0.8333, 0.6667, 0.2217], ["Ga", 0.8333, 0.1667, 0.2217], ["N", 0.1667, 0.6667, 0.2353], ["N", 0.3333, 1.0, 0.2353], ["N", 0.1667, 0.1667, 0.2353], ["N", 0.3333, 0.5, 0.2353], ["N", 0.5, 0.8333, 0.2353], ["N", 0.5, 0.3333, 0.2353], ["N", 0.6667, 0.6667, 0.2353], ["N", 0.8333, 1.0, 0.2353], ["N", 0.6667, 0.1667, 0.2353], ["N", 0.8333, 0.5, 0.2353], ["N", 0.0, 0.8333, 0.2353], ["N", 1.0, 0.3333, 0.2353], ["H", 0.3333, 1.0, 0.2571], ["H", 0.1667, 0.1667, 0.2571], ["H", 0.3333, 0.5, 0.2571], ["H", 0.5, 0.8333, 0.2571], ["H", 0.6667, 0.6667, 0.2571], ["H", 0.6667, 0.1667, 0.2571], ["H", 0.8333, 0.5, 0.2571], ["H", 0.0, 0.8333, 0.2571], ["H", 1.0, 0.3333, 0.2571], ["O", 0.445, 0.4581, 0.6405], ["O", 0.9912, 0.0502, 0.781], ["O", 0.8653, 0.1574, 0.75], ["O", 0.1302, 0.3956, 0.8377], ["O", 0.9254, 0.2309, 0.8688], ["Sc", 0.9766, 0.296, 0.6665], ["O", 0.8322, 0.3389, 0.682], ["O", 0.1044, 0.9816, 0.7357], ["O", 0.3306, 0.7089, 0.963], ["O", 0.3078, 0.4978, 0.9104], ["O", 0.6837, 0.3946, 0.6361], ["Sc", 0.2182, 0.6281, 0.843], ["N", 0.1675, 0.8405, 0.6371], ["O", 0.0955, 0.4523, 0.692], ["Sc", 0.7475, 0.2717, 0.7655], ["O", 0.3374, 0.8829, 0.74], ["Si", 0.6442, 0.9751, 0.6494], ["Sc", 0.5821, 0.4793, 0.7891], ["Sc", 0.6747, 0.2054, 0.9446], ["O", 0.3881, 0.6107, 0.8496], ["Sc", 0.8505, 0.5013, 0.6576], ["O", 0.2441, 0.5709, 0.7617], ["O", 0.5165, 0.1492, 0.8301], ["O", 0.4775, 0.4717, 0.961], ["O", 0.6011, 0.5697, 0.7119], ["O", 0.6837, 0.8306, 0.9005], ["O", 0.0912, 0.5681, 0.804], ["O", 0.4353, 0.8014, 0.7898], ["Sc", 0.482, 0.6507, 0.6582], ["Si", 0.0312, 0.8575, 0.6497], ["O", 0.2537, 0.8157, 0.8284], ["O", 0.9998, 0.9731, 0.6356], ["Si", 0.6794, 0.2767, 0.8243], ["Sc", 0.2094, 0.5998, 0.9196], ["O", 0.4387, 0.556, 0.7903], ["Si", 0.0925, 0.4774, 0.7773], ["Sc", 0.6478, 0.4703, 0.9375], ["O", 0.7745, 0.2108, 0.8122], ["O", 0.5926, 0.0319, 0.7245], ["Sc", 0.3717, 0.2172, 0.8442], ["O", 0.8865, 0.7011, 0.6413], ["O", 0.9529, 0.1325, 0.693], ["O", 0.3045, 0.2734, 0.6853], ["Sc", 0.8383, 0.8435, 0.936], ["Si", 0.0097, 0.3464, 0.9507], ["O", 0.7947, 0.6609, 0.9568], ["O", 0.171, 0.3035, 0.6394], ["O", 0.2112, 0.0072, 0.9147], ["O", 0.0261, 0.7315, 0.7528], ["Si", 0.6827, 0.4915, 0.8537], ["Sc", 0.9285, 0.8419, 0.7619], ["Sc", 0.3377, 0.9897, 0.658], ["Sc", 0.4764, 0.534, 0.8773], ["Sc", 0.9437, 0.2066, 0.8288], ["O", 0.6926, 0.3726, 0.7958], ["Sc", 0.1144, 0.765, 0.7934], ["O", 0.2992, 0.159, 0.9606], ["O", 0.9596, 0.9233, 0.8968], ["O", 0.9611, 0.4359, 0.7569], ["Sc", 0.1389, 0.8312, 0.7177], ["O", 0.972, 0.8142, 0.8033], ["N", 0.743, 0.3781, 0.8544], ["Sc", 0.1884, 0.6348, 0.6686], ["O", 0.6112, 0.3161, 0.966], ["O", 0.4943, 0.4037, 0.9087], ["O", 0.6796, 0.1068, 0.9094], ["Sc", 0.1205, 0.116, 0.7041], ["O", 0.8563, 0.2218, 0.9628], ["N", 0.5081, 0.9957, 0.6394], ["O", 0.0099, 0.487, 0.6385], ["O", 0.1792, 0.0514, 0.8605], ["Sc", 0.4444, 0.8244, 0.7103], ["Sc", 0.8165, 0.2999, 0.8891], ["Sc", 0.1363, 0.356, 0.8809], ["N", 0.7199, 0.6342, 0.8716], ["O", 0.5015, 0.9925, 0.9604], ["Sc", 0.3144, 0.424, 0.8235], ["O", 0.2962, 0.8397, 0.6873], ["Si", 0.6463, 0.6899, 0.7358], ["O", 0.7755, 0.8494, 0.7286], ["O", 0.0382, 0.4982, 0.9622], ["O", 0.0644, 0.3184, 0.7863], ["Sc", 0.324, 0.3443, 0.9333], ["O", 0.1404, 0.3268, 0.9617], ["N", 0.0167, 0.972, 0.9582], ["O", 0.1469, 0.2297, 0.7422], ["O", 0.3323, 0.1762, 0.6371], ["O", 0.0099, 0.6387, 0.692], ["N", 0.2594, 0.2152, 0.8095], ["Si", 0.3468, 0.8556, 0.9503], ["O", 0.4595, 0.3445, 0.7595], ["Si", 0.3124, 0.3024, 0.6515], ["O", 0.1392, 0.5718, 0.8816], ["Sc", 0.5377, 0.3576, 0.7217], ["O", 0.7094, 0.6572, 0.7646], ["Sc", 0.4134, 0.9631, 0.8054], ["O", 0.7962, 0.1136, 0.6394], ["O", 0.3731, 0.6487, 0.6894], ["Sc", 0.9402, 0.4635, 0.7146], ["Si", 0.4673, 0.0453, 0.7401], ["O", 0.6358, 0.8299, 0.6353], ["O", 0.0884, 0.9252, 0.6819], ["O", 0.1488, 0.1986, 0.9048], ["O", 0.5101, 0.7141, 0.7437], ["Sc", 0.5939, 0.9091, 0.9223], ["Sc", 0.0793, 0.012, 0.8196], ["O", 0.6305, 0.9191, 0.6824], ["Si", 0.4084, 0.6648, 0.7731], ["O", 0.6906, 0.8725, 0.9576], ["Sc", 0.8057, 0.8468, 0.8679], ["O", 0.013, 0.3646, 0.9169], ["O", 0.3272, 0.647, 0.6363], ["Si", 0.1229, 0.0491, 0.8929], ["O", 0.4131, 0.1379, 0.7229], ["O", 0.915, 0.01, 0.8387], ["O", 0.3124, 0.3475, 0.8636], ["O", 0.7153, 0.3644, 0.7323], ["N", 0.5367, 0.4381, 0.834], ["O", 0.5323, 0.1084, 0.7712], ["Sc", 0.7764, 0.0271, 0.715], ["O", 0.7531, 0.3757, 0.9208], ["Sc", 0.2748, 0.1589, 0.7678], ["Si", 0.0152, 0.187, 0.763], ["Si", 0.1777, 0.001, 0.9487], ["O", 0.2503, 0.9787, 0.7883], ["O", 0.3724, 0.8251, 0.9173], ["N", 0.2097, 0.8714, 0.9607]]}, "definitions": "The barrier for holes is the channel's valence edge less the insulator's, and that for electrons is the insulator's conduction edge less the channel's. By our own rule, the glass's valence edge passes over one filled level for every 20 anions, which in oxides usually puts it 0.2 to 0.7 eV under the highest, and with nitrogen can put it further. Its conduction edge passes over up to as many empty levels that are spread over fewer than ten atoms.", "run_times": ["r²SCAN and HSE06 on the channel's crystal (4 atoms): 11 s on 16 vCPUs (Intel Xeon).", "melt, quench and vibrations of the glass with PET-MAD, 6 runs (113 atoms): 1,718 to 2,060 s each on 4 vCPUs (AMD EPYC).", "r²SCAN relaxation of the glass in the DFT code, 6 runs (113 atoms): 241 to 870 s each on 16 vCPUs (Intel Xeon).", "levels of the glass in the DFT code, once with HSE06 and twice with dielectric-dependent PBE0, 6 runs (113 atoms): 326 to 711 s each on 16 vCPUs (AMD EPYC, Intel Xeon).", "melt and quench of the insulator on the channel with PET-MAD, 10 runs (295 atoms): 1,313 to 1,963 s each on 16 vCPUs (AMD EPYC).", "r²SCAN relaxation of the stack in the DFT code, 10 runs (385 atoms): 329 to 1,426 s each on 16 vCPUs (AMD EPYC, Intel Xeon)."]}